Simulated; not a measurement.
{"formula": "Pt2InGa", "space_group": "Pmmn", "property": "optical response and colour of a metal", "method": {"name": "r²SCAN", "program": "dft", "known_error": "In our tests on 21 metals, its reflectance near 633 nm missed the measured one by 4 percentage points in the median, but by 19 to 28 in copper, TiN and AuAl₂, and in an earlier test by 38 in VN."}, "notes": ["The spectrum is that of independent particles, without local fields or spin–orbit coupling. The free electrons' damping isn't calculated, but taken as 0.1 eV. The transitions between bands are smeared by 0.1 eV, and their lifetimes, which would smooth peaks and dips, are left out.", "A reflectance is a flat surface's at normal incidence, and the colour is that of its mirror reflection in daylight. They and ε are means over polarisations. The film is free-standing and has that mean ε, and the sunlight is AM1.5G. The sphere is far smaller than the wavelength, and a value for a range is a mean over photon energy.", "The lowest plasmon is taken as the first energy at which ε₁ rises through zero with an ε₂ under 2, or under 5 if that zero is sharp. The strongest peak of energy loss can lie far higher. Over 8 eV ε₁ often grazes zero, so the plasmon can be many eV wide, and another zero could have counted. Its energy hasn't been tested against measurement."], "values": {"unscreened_plasma_energy_of_free_electrons_eV": 6.3, "least_unscreened_plasma_energy_over_polarisations_eV": 4.83, "polarisation_of_plasmon_and_onset": "along a", "lowest_plasmon_eV": 13.17, "interband_onset_eV": null, "reflectance_percent": {"450 nm": 50, "550 nm": 52, "633 nm": 53, "650 nm": 53}, "permittivity_at_633_nm": {"ε1": -2.2, "ε2": 15}, "interband_ε2": {"0.5 eV": 32, "0.75 eV": 28, "1 eV": 16, "1.25 eV": 13, "1.5 eV": 17, "2 eV": 15, "3 eV": 12, "5 eV": 8.1}, "plasmonic_quality_−ε1/ε2_at_633_nm": 0.14, "colour_CIELAB": {"L*": 77, "a*": 0, "b*": 2, "C*": 2}, "sunlight_absorbed_by_an_opaque_piece_percent": 38, "daylight_through_a_10_nm_film_percent": 29, "width_of_hyperbolic_range_eV": 0.0, "absorption_of_a_small_sphere_in_water_um2_per_um3": {"400 to 700 nm": 16, "700 to 1350 nm": 7.1}, "mean_interband_ε2_from_800_to_2500_nm": 20}, "structure": {"origin_choice": 2, "cell": {"a": 3.954, "b": 5.567, "c": 6.676}, "sites": [["Pt", "4e", 0.25, 0.5007, 0.2183], ["In", "2a", 0.25, 0.25, 0.5775], ["Ga", "2b", 0.25, 0.75, 0.8972]], "relaxed_in": "r²SCAN", "starting_structure": "a calculated one from the Open Quantum Materials Database"}, "ground_state": {"method": "r²SCAN", "program": "dft", "energy_above_hull_meV_per_atom": 0, "magnetic_order": "none"}, "notes_on_the_results": {"notes": ["The free electrons' plasma energy is 6.30 eV (7.3 along a, 4.8 along b and 6.5 along c). The plasmon is given for light polarised along a, where the crystal conducts best. That polarisation's ε₁ first rises through zero at 9.46 eV, but with an ε₂ of 2.9 that is too damped to count as a plasmon. With such a loss a zero counts only if its width is under a fifth of its energy, and this one's width is more than that energy. The lowest zero that is sharp, or has little loss, is the plasmon at 13.17 eV.", "Up to 8 eV, the mean ε₂ of the transitions between bands has a local peak of 18 at 1.5 eV. For light polarised along a, the ε₂ of the transitions between bands is already over 1 at 0.3 eV, the lowest energy that is looked at, so no onset is given. A clear window, in which it stays under 1 just above the plasmon, is looked for only where the plasmon lies under 5 eV.", "At 633 nm, by axis, ε is −9.9 + 15i along a, 7.0 + 10i along b and −3.7 + 20i along c. Depending on the polarisation, it reflects 65% along a, 37% along b and 58% along c, a contrast of 28 points.", "The absorption of a small sphere of it in water has no strong, clear peak between 0.5 and 5 eV, but rises to 67 μm² per μm³ by 5 eV. The sphere's plasmon needs ε₁ near −3.5 and a small ε₂.", "From 1.39 eV to 4.67 eV, ε₁ is negative for one polarisation and positive for another. But to count as hyperbolic it has to be larger in size than ε₂ in both, and no such range is 0.05 eV wide. Within that stretch it comes nearest at 1.93 eV, where ε is −10 + 15i along a, 6.8 + 10i along b and −3.5 + 20i along c."]}, "run_times": {"this_property": ["r²SCAN single point with independent-particle optics (8 atoms, 400 k-points, 64 empty bands, k·p interpolation between the k-points): 96 min on 4 vCPUs (Intel Xeon Platinum 8488C)."]}}